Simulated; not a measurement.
{"formula": "AuNpO2(TeO3)2", "space_group": "C2/m", "property": "refractive index and optical absorption", "method": {"name": "r²SCAN with spin–orbit coupling, by independent particles, with the shift that would give HSE06's gap without the coupling, and without excitons, local fields or phonons", "program": "dft", "known_error": "In our tests it missed 15 measured gaps of compounds of Tl, Pb or Bi by 0.4 eV on average, mostly too low, and eight refractive indices were 4% too high."}, "notes": ["Each transition is smeared by 0.1 eV, which limits how well an onset is placed.", "The remaining notes are on the crystal's structure and ground state.", "The ground state's two gaps alone don't show whether spin–orbit coupling has inverted the bands.", "Where empty 5f levels set the gap, that in r²SCAN+rVV10 can be far narrower than a hybrid functional's, and we haven't tested it against measurement.", "With spin–orbit coupling a gap in r²SCAN+rVV10 is usually too narrow, unless the bands are inverted, so it needn't be nearer the real one than the gap without."], "caution": "Some of these results are doubtful; see the notes after them.", "structure": {"cell": {"a": 11.865, "b": 5.707, "c": 5.989, "beta": 111.23}, "sites": [["Au", "2a", 0, 0, 0], ["Np", "2d", 0, 0.5, 0.5], ["Te", "4i", 0.2314, 0, 0.7479], ["O", "4i", 0.1705, 0, 0.996], ["O", "4i", 0.4659, 0, 0.1879], ["O", "8j", 0.1363, 0.2355, 0.5448]], "relaxed_in": "r²SCAN+rVV10", "starting_structure": "a calculated one from the Alexandria database"}, "values": {"refractive_index_at_long_wavelengths": 2.46, "electronic_permittivity": 6.05, "refractive_index_at_589_nm": 2.1, "refractive_index_at_589_nm_by_polarisation": {"along b": 2.05, "at 24° from a": 2.08, "at 45° from c": 2.18}, "birefringence_at_long_wavelengths": 0.332, "birefringence_at_589_nm": 0.131, "abbe_number": null, "onset_of_direct_absorption_at_1_per_μm_eV": 1.39, "onset_above_band_gap_eV": 0.0, "onset_of_direct_absorption_at_10_per_μm_eV": 1.39, "direct_absorption_at_589_nm_per_μm": 5.8, "efficiency_of_an_ideal_solar_cell_0.5_μm_thick_by_direct_absorption_percent": 33.0}, "ground_state": {"method": "r²SCAN+rVV10", "program": "dft", "energy_above_hull_meV_per_atom": 151, "magnetic_order": "none"}, "notes_on_the_results": {"notes": ["Every transition is moved up by 1.17 eV, which without the coupling would make the least direct gap 1.55 eV, as in HSE06. The coupling narrows r²SCAN's least direct gap by 0.16 eV, to 0.22 eV, which the shift makes 1.39 eV. It narrows r²SCAN's band gap by 0.14 eV, and the same change turns the 1.53 eV in HSE06 into 1.39 eV.", "The absorption at 589 nm is rough: near that height above the edge, a sum on this k-mesh without the coupling is up to 100% off the converged absorption. The absorption that is given below without the coupling is the converged one.", "Up to 8 eV, the mean ε₂, smoothed by 0.1 eV, has peaks of 6.9 at 1.5 eV, 3.0 at 4.1 eV and 4.9 at 7.4 eV.", "Light of 589 nm lies above the direct gap, so the index there is the real part of a complex one, which we haven't tested and which can change fast with the wavelength. The mean index rises by 0.3886 from 656 to 486 nm, for an Abbe number of 2.8, which doesn't count, since the crystal absorbs at or near those wavelengths.", "Sunlight (AM1.5G) offers 33.4 mA/cm² above the band gap of 1.39 eV, of which a film 500 nm thick on a mirror, with no reflection at its front, absorbs 32.9. With only the radiative loss of a perfect absorber with that gap, a film's efficiency would be 33.0%. That is as uncertain as the absorption near the edge.", "Without the coupling, by the same functional and shift, absorption would reach 1 per μm at 1.55 eV, which is 0.02 eV above its band gap of 1.53 eV; at 589 nm the absorption would be 6.4 per μm and the index 2.40; a film's efficiency would be 30.7%.", "Local fields would lower the index and the absorption most for light polarised perpendicular to its layers. In our tests on four layered semiconductors, that index less the one within the layers was 0.2 to 0.6 too high, so a large birefringence may be half the real one, and a small one many times too small or of the wrong sign. With an empty 5f shell, the real absorption can begin far under HSE06's gap. UO₃'s begins about 1 eV under it (Wei et al., Chem. Sci. 16, 6744, 2025), and uranyl salts absorb from 2.5 eV (Skrodzki et al., Sci. Rep. 8, 11629, 2018), though our HSE06 gives UO₂F₂ a gap of 5.0 eV. The shift exceeds the unshifted direct gap with the coupling, so the strength of the absorption near the edge is uncertain. r²SCAN misplaces the f levels of Np, so the transitions from or to them are unreliable.", "HSE06's own gap with the coupling is 1.08 eV, where this spectrum takes 1.39."]}, "run_times": {"this_property": ["r²SCAN single point, 2 runs (12 atoms): 18 s (48 k-points) and 55 s (245 k-points) on 4 vCPUs (Intel Xeon).", "r²SCAN single point with band energies, 2 runs (12 atoms, 128 k-points): 13 s (bands at 55 k-points) and 19 s (bands at 222 k-points) on 16 vCPUs (Intel Xeon).", "HSE06 single point with band energies (12 atoms, 100 k-points, bands at 5 k-points): 3.5 min on 16 vCPUs (Intel Xeon).", "r²SCAN+SOC single point with band energies (12 atoms, 100 k-points, with a search for the band edges over many further k-points): 5.4 min on 16 vCPUs (Intel Xeon).", "r²SCAN+SOC ground state and band symmetries (12 atoms, 6×6×6 k-mesh): 4.0 min on 16 vCPUs (Intel Xeon).", "r²SCAN+SOC single point with independent-particle optics (12 atoms, 245 k-points, 1,960-point k-mesh for the optics, 104 empty bands): 82 min on 16 vCPUs (Intel Xeon).", "r²SCAN single point with independent-particle optics (12 atoms, 245 k-points, 1,960-point k-mesh for the optics, 52 empty bands): 3.8 min on 16 vCPUs (Intel Xeon).", "r²SCAN single point with independent-particle optics (12 atoms, 180 k-points, 52 empty bands, k·p interpolation between the k-points): 36 min on 4 vCPUs (Intel Xeon).", "Together these used 29 vCPU-hours."]}}